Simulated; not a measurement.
{"formula": "Sr2ScSbO6", "space_group": "P2_1/c", "property": "point defect", "of": {"defect": "Li on Sr's site"}, "method": {"name": "HSE06 supercell at one k-point, with the atoms held where r²SCAN left them after a search in PBEsol, and corrected for its size", "program": "VASP 6.6.1, with our DFT code for the band gap and the permittivities, and pydefect 0.10.1 for the correction", "known_error": "Only two deep acceptors' levels were checked, which were 0.06 and 0.13 eV deeper than measured; it binds localised holes less deeply than our study in r²SCAN, by up to 2 eV in the widest gaps."}, "notes": ["Charges from +3 to −1 were calculated, in a supercell of 80 atoms whose images lie 11.4 Å apart. There, at one mean-value k-point, away from Γ, VASP relaxed 15 defect structures with PBEsol, and then, with r²SCAN, the best at each charge that the defect held. A relaxation stops, often at its first step in the second functional, once it is predicted to gain under 4 meV more in the first or 8 meV in the second, and that gain is counted. One that runs out of steps may have up to 50 meV left. The size correction (after Kumagai and Oba) uses a static permittivity of 18 to 21 by axis.", "VASP then ran HSE06 on three of the defect's structures and on the perfect cell, with the atoms held. Those are the states that were stable in r²SCAN or might become so, and the hybrid hasn't tested any other charge. The valence-band top is the perfect cell's highest level, moved by r²SCAN's step from its k-point to the true top, and the gap of 5.7 eV is HSE06's by our DFT code. These values leave out spin–orbit coupling, which hardly changes the ground state's gap.", "This Li has no valence electron left to give once the defect's charge is −1, so at +1 the further holes are on the host's atoms. Only the nearest neighbours are listed, so longer bonds may be left out.", "The remaining notes are on the crystal's structure and ground state.", "The gap in r²SCAN is typically 20 to 30% too narrow, by our tests."], "caution": "Some of these results are doubtful; see the notes after them.", "structure": {"cell": {"a": 5.7, "b": 5.689, "c": 9.848, "beta": 125.3}, "sites": [["Sr", "4e", 0.254, 0.0167, 0.7503], ["Sc", "2a", 0, 0, 0], ["Sb", "2d", 0.5, 0, 0.5], ["O", "4e", 0.2001, 0.0074, 0.2568], ["O", "4e", 0.2641, 0.7212, 0.0296], ["O", "4e", 0.3098, 0.2333, 0.0297]], "relaxed_in": "r²SCAN", "starting_structure": "a calculated one from the Materials Project"}, "values": {"host_band_gap_eV": 5.71, "stable_charges": null, "transition_levels": [{"charges": "+1/-1", "above_valence_band_eV": null, "below_conduction_band_eV": null}]}, "ground_state": {"method": "r²SCAN", "program": "our DFT code", "energy_above_hull_meV_per_atom": 0, "magnetic_order": "none"}, "notes_on_the_results": {"notes": ["As the Fermi level rises through the gap, the defect's charge seems to go from +1 to −1. (+1/−1) isn't settled: at a charge of 0, the study in r²SCAN, with self-interaction taken out, traps its hole, and the hybrid binds it less than that study does, and by under 0.6 eV if at all, on a structure from that study. Whatever that state's energy, the charges +1 and −1 cross 0.64 eV above the valence-band top and 5.06 eV below the conduction-band bottom, so the acceptor level is at least that deep. The charge of +1 may not be stable at all, since the state at a charge of 0 may lie lower.", "Counting from the valence-band top, the study from r²SCAN's energies, in the same gap, has (+1/0) unsettled at 0.20 eV; (0/−1) at 0.91 eV. That study's energy at a charge of 0 isn't plain r²SCAN's, whose self-interaction tends to spread a carrier. The trapped hole's energy is taken from its orbital, as calculated in the same structure without that carrier.", "At a charge of −1, it has 4 O at 2.12 to 2.47 Å, where Sr had 9 O at 2.55 to 3.00 Å (of which 5 O are now 3.38 to 3.72 Å away), and lies 0.9 Å off the site. At a charge of +1, it has 6 O at 2.03 to 2.84 Å, where Sr had 9 O at 2.55 to 3.00 Å (of which 3 O are now 3.02 to 3.45 Å away), and lies 0.5 Å off the site, and one O atom has moved 1.4 Å off its site, and two O have formed a bond of 1.51 Å.", "At a charge of +1, HSE06 leaves a force of 0.9 eV/Å, net of any in the perfect cell, on an atom, so that state might gain up to some tenths of an eV by relaxing. With self-interaction taken out, the study in r²SCAN traps a hole 0.91 eV from the valence-band top, at a charge of 0. Methods can differ by half an eV or more on such a carrier, even on one structure.", "These further numbers aren't settled. A state at a charge of 0 isn't counted, since a carrier is bound less than in r²SCAN with its self-interaction taken out. If it is counted, then by HSE06's own states, at +1, 0 and −1, the metastable (0/−1) lies 0.57 eV above the valence-band top.", "HSE06 often makes so wide a gap too narrow, by a few tenths of an eV or, in the widest, by over 2 eV, so levels may lie further from one edge or both than is given, and one just inside the true gap may be missed."]}, "run_times": {"this_property": ["Our DFT code, r²SCAN single point (20 atoms, 36 k-points): 11 s on 4 vCPUs (Intel Xeon 6975P-C).", "Our DFT code, HSE06 single point with band energies (20 atoms, 24 k-points, bands at 3 k-points): 95 s on 16 vCPUs (Intel Xeon).", "Our DFT code, r²SCAN single point with band energies (20 atoms, 80 k-points, bands at 4 k-points): 30 s on 4 vCPUs (Intel Xeon).", "Our DFT code, r²SCAN DFPT Γ-point phonons, permittivity and Born charges with their ground state (20 atoms, 36 k-points, further k-points of its own for the field's response): 43 s on 16 vCPUs (AMD EPYC).", "pydefect, finite-size charge corrections, 28 runs: 2 to 4 s each on 4 vCPUs, summing to 76 s.", "Its runs, timed or not, include those on the perfect crystal, and the semilocal search for the defect's structures."]}}